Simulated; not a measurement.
{"formula": "Ba(PF6)F", "space_group": "P-1", "property": "lattice thermal conductivity", "of": {"temperature_K": 300}, "method": {"name": "the phonons' Boltzmann equation with three-phonon, four-phonon and isotope scattering, and wave-like tunnelling between branches, on forces from r²SCAN", "program": "The DFT code, phono3py 4.13 and FourPhonon 1.3, with our own scripts for the force constants", "known_error": "In our tests near 300 K, some in PBEsol, crystals that were too anharmonic for this method or had imaginary modes came out at 0.3 to 4 times the measured value."}, "notes": ["The crystal is taken as perfectly ordered, and any mixing of its elements on one kind of site, as in a solid solution, would usually lower the conductivity, and greatly if their masses differ widely.", "Wavevectors q are in the reciprocal axes of the conventional cell.", "The remaining notes are on the crystal's structure and ground state.", "The gap of a halide in r²SCAN is typically 25 to 35% too narrow, by our tests."], "caution": "Some of these results are doubtful; see the notes after them.", "values": {"conductivity_W_per_m_K": null}, "structure": {"cell": {"a": 4.705, "b": 7.306, "c": 7.516, "alpha": 106.23, "beta": 102.12, "gamma": 90.3}, "sites": [["Ba", "2i", 0.1691, 0.3317, 0.2772], ["P", "2i", 0.3576, 0.1907, 0.7951], ["F", "2i", 0.1096, 0.0691, 0.8459], ["F", "2i", 0.1492, 0.1808, 0.5941], ["F", "2i", 0.2149, 0.386, 0.8942], ["F", "2i", 0.2837, 0.5905, 0.5946], ["F", "2i", 0.3951, 0.6865, 0.2478], ["F", "2i", 0.4367, 0.7954, 0.9973], ["F", "2i", 0.5048, 0.0045, 0.2964]], "relaxed_in": "r²SCAN", "starting_structure": "a guess, made by putting other elements into another crystal's structure, and relaxing or resizing it with learned potentials"}, "ground_state": {"method": "r²SCAN", "program": "dft", "energy_above_hull_meV_per_atom": 0, "magnetic_order": "none"}, "notes_on_the_results": {"notes": ["The conductivity isn't settled, since the calculation gives its phonons a mean width of 10.3% of their frequencies, which is too wide for the method, whose limit is 8%. That width may be the method's error, since the crystal has stiff bonds, with phonons up to 915 cm⁻¹, and where such bonds swing, as in a molecular ion, this method can overstate four-phonon scattering. Without four-phonon scattering, whose calculated rates are unsure once they are so high, the mean width would be 2.1%. The fitted force constants give no imaginary phonon.", "The solution itself came to 0.75 W/(m K), as a mean over directions. That and the figures below may be far off, and count as no values. In our tests, crystals that were too anharmonic mostly came out at 0.4 to 0.9 times their measured conductivities, but CuI at 4 times. The force constants were fitted to the forces in 142 randomly displaced supercells, with Born charges found by perturbation theory with r²SCAN.", "By direction, the solution came to 1.12 W/(m K) along a, 0.56 along b and 0.62 along c, and its principal values are 0.54, 0.59 and 1.13. The lowest lies 23° from the normal to a and c.", "The heat capacity is 2.31 MJ/(m³ K). In displacements as large as classical thermal motion's, the cubic forces are 13% of the harmonic ones. The strongest bonds set that figure, which says little of a loosely held atom. Over all the modes, most of which carry little heat, the phonons' widths are on average 10.3% of their frequencies, and would be 2.1% without four-phonon scattering. Four-phonon collisions make 27% of the scattering of those that carry the heat.", "Half of the heat is carried by phonons below 45 cm⁻¹, and nine tenths below 303, in a spectrum that reaches 915 and whose widest gap runs from 575 to 723. Half is carried by free paths of over 2.6 nm, in modes that hold 1.9% of the heat capacity. Half is carried by phonons that are faster than 1.9 km/s, and half by those that live longer than 1.5 ps. These medians follow whichever modes still carry the heat, so more scattering can raise them. Those figures are of the mean over directions. In the worst one, half of the heat is carried by modes that hold 0.49% of the heat capacity, and the carriers' velocities have a median component that way of 1.2 km/s, and their lifetimes a median of 2.6 ps. In the best, those are 2.1%, 1.6 km/s and 0.96 ps.", "By frequency, in steps of 50 cm⁻¹ from zero, the shares of the heat are 53, 9, 9, 3, 3, 12 and 6%, with 4% above 350. By branch, counted from the lowest at each wavevector, the first 6 carry 16, 23, 16, 1, 1 and 2%, and the other 48 together 41%.", "These are the 8 modes with the largest shares of the heat on this mesh of 441 wavevectors, each with its number of equivalent wavevectors, its frequency, speed and lifetime, and their joint share: branch 3 at q = (1/9, 0, 0), ×2, 31 cm⁻¹, 3.7 km/s, 5.1 ps, 2.4%; branch 3 at q = (0, 1/7, 0), ×2, 24 cm⁻¹, 3.4 km/s, 6.0 ps, 1.9%; branch 3 at q = (0, 1/7, −1/7), ×2, 32 cm⁻¹, 3.8 km/s, 4.7 ps, 1.9%; branch 3 at q = (0, 0, 1/7), ×2, 23 cm⁻¹, 3.4 km/s, 5.3 ps, 1.6%; branch 2 at q = (0, 0, 1/7), ×2, 14 cm⁻¹, 2.1 km/s, 12 ps, 1.5%; branch 2 at q = (0, 1/7, 0), ×2, 14 cm⁻¹, 2.0 km/s, 9.7 ps, 1.1%; branch 3 at q = (1/9, −1/7, 0), ×2, 36 cm⁻¹, 3.3 km/s, 3.1 ps, 1.0%; branch 2 at q = (1/9, −1/7, 0), ×2, 23 cm⁻¹, 2.6 km/s, 5.2 ps, 1.0%. The modes nearest Γ also stand for the longer waves that the mesh misses, so their shares, and those of the lowest frequencies, depend on the mesh. The four-phonon rates are sampled at random, so the lifetime and share of a mode that is scattered mostly that way can be far off.", "It would be 58% higher without four-phonon scattering, the same with one isotope of each element, and the same by relaxation times, which treat every collision as resisting the flow. The rise without four-phonon scattering is more than those collisions' share suggests, partly since it rests on modes with little other scattering, which are sampled coarsely. Tunnelling between modes gives 37% of it, or 0.28 W/(m K), which is left out of the shares of the heat above. Our own correction for the longest sound waves, which phono3py's mesh samples poorly, gives 7% of the conductivity. In grains of 100 nm, whose walls scatter every phonon, it is 0.72 W/(m K), or 96% as much. That includes 0.28 W/(m K) of tunnelling, which was calculated again with the walls' scattering added to the modes' widths. Of the heat in those grains, tunnelling aside, half is carried below 49 cm⁻¹ and nine tenths below 308, and the lowest three branches carry 52%. With tunnelling, the conductivity within such a grain is 1.09 W/(m K) along a, 0.53 along b and 0.59 along c. Tunnelling isn't calculated again for the mean values without four-phonon scattering and with one isotope of each element, but is held at 0.28 W/(m K).", "By the fitted force constants, the lowest optical mode at Γ is 54 cm⁻¹, with 68% of its kinetic energy on Ba and 26% on F; and the lowest mode of the waves that double the cell, at q = (0, 1/2, 0), is 32 cm⁻¹, with 58% of its kinetic energy on Ba and 34% on F. Under 40 cm⁻¹ the fit can be off by tens of cm⁻¹, and can hide a weak instability. A mode can be low because its atoms are heavy, so these shares needn't show which atom is held most loosely.", "At 300 K its phonons are strongly damped. Heat then also shifts their frequencies, which is left out, and can change the value by a third or more. The widths and the four-phonon share may be too high, and the conductivity too low, since the crystal has stiff bonds, with phonons up to 915 cm⁻¹, and where such bonds swing, as in a molecular ion, this method can overstate four-phonon scattering.", "A separate calculation of its harmonic spectrum, by frozen waves, found no imaginary mode at its own wavevectors."]}, "run_times": {"this_property": ["Drawing of randomly displaced supercells: 3 s on 4 vCPUs (AMD EPYC).", "r²SCAN single point, 106 runs: from 6 s (54 atoms, 2×2×2 k-mesh) to 26 s (90 atoms, 2×2×2 k-mesh) on 16 vCPUs (AMD EPYC), summing to 19 min.", "r²SCAN single point, 40 runs: from 8 s (54 atoms, 4 k-points) to 19 s (90 atoms, 2 k-points) on 4 vCPUs (AMD EPYC), summing to 8.7 min.", "r²SCAN DFPT permittivity and Born charges with their ground state (18 atoms, 45 k-points, further k-points of its own for the field's response): 12 s on 16 vCPUs (AMD EPYC).", "phono3py and FourPhonon, phonon Boltzmann transport with three-phonon scattering and randomly sampled four-phonon processes, after a fit of force constants to given forces (18 atoms, 441 three-phonon q-points): 12 min on 16 vCPUs (AMD EPYC).", "Together these used 8.8 vCPU-hours."]}}